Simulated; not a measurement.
{"formula": "InH2", "space_group": "P1", "property": "band gap", "method": {"name": "HSE06, without phonons or spin–orbit coupling, but for the values that name the coupling", "program": "dft", "known_error": "In our tests HSE06 closed several narrow gaps, of up to 0.3 eV, and an optical one of 0.75 eV. A zero can also be false where the real crystal has a lower symmetry."}, "caution": "The crystal's structure or ground state is in some doubt; see the notes after the results.", "structure": {"cell": {"a": 3.121, "b": 3.179, "c": 12.419, "alpha": 88.42, "beta": 92.18, "gamma": 120.39}, "sites": [["In", "1a", 0, 0, 0], ["In", "1a", 0.4367, 0.5391, 0.7672], ["H", "1a", 0.2057, 0.995, 0.4609], ["H", "1a", 0.0694, -0.0822, 0.5122], ["H", "1a", 0.5279, 0.6684, 0.3056], ["H", "1a", 0.3735, 0.616, 0.2551]], "relaxed_in": "r²SCAN+rVV10", "starting_structure": "a calculated one from the Alexandria database"}, "values": {"band_gap_eV": 0.0, "band_gap_with_spin_orbit_eV": 0.0}, "ground_state": {"method": "r²SCAN+rVV10", "program": "dft", "energy_above_hull_meV_per_atom": 75, "band_gap_eV": 0.0, "magnetic_order": "none"}, "notes_on_the_results": {"notes": ["When HSE06 is made self-consistent with spin–orbit coupling, there is still no gap.", "The remaining notes are on the crystal's structure and ground state.", "The crystal's relaxation moved far from the starting structure."]}, "run_times": {"this_property": ["HSE06 single point with band energies (6 atoms, 180 k-points, bands at 10 k-points): 21 s on 16 vCPUs (Intel Xeon).", "r²SCAN+SOC single point with band energies (6 atoms, 308 k-points, with a search for the band edges over many further k-points): 13 s on 16 vCPUs (AMD EPYC).", "HSE06+SOC single point with band energies (6 atoms, 180 k-points, bands at 3 k-points): 2.6 min on 16 vCPUs (Intel Xeon).", "r²SCAN single point (6 atoms, 84 k-points): 7 s on 4 vCPUs (Intel Xeon).", "r²SCAN single point (6 atoms, 960 k-points): 14 s on 16 vCPUs (Intel Xeon).", "r²SCAN single point with band energies (6 atoms, 468 k-points, bands at 1,120 k-points): 17 s on 16 vCPUs (Intel Xeon).", "Together these used 60 vCPU-minutes."]}}